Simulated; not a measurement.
{"formula": "TlSmP2Se6", "space_group": "P2_1", "property": "refractive index and optical absorption", "method": {"name": "r²SCAN+rVV10 by independent particles, moved to HSE06's gap, without excitons, local fields, phonons or spin–orbit coupling", "program": "our DFT code"}, "notes": ["Local fields, which are strong in a molecule or a molecular ion, would lower the index most along its bonds, and can halve the birefringence. If p, d or f levels of Tl form a band edge, spin–orbit coupling mixes them, which can brighten a weak or forbidden transition, though not one that parity forbids, and can shrink the spread between polarisations. The 4f electrons of Sm are held in the core, so every transition from or to them is missing, and the real crystal can absorb light below these onsets.", "The onsets share the error of HSE06's gap. In our tests on six semiconductors with 4f electrons in the core, HSE06's gap was narrower than the measured one, mostly an edge of absorption, by 0.35 eV on average and by up to 0.6.", "Coordinates of k are in the reciprocal axes of the conventional cell.", "The remaining notes are on the crystal's structure and ground state.", "Sm is calculated as trivalent, with its 4f electrons held in the core, so their moment and levels are left out. Its PAW file is pslibrary's, regenerated with an added f projector that was set by agreement with VASP.", "Sm's empty 4f level may really lie below the conduction band, and narrow the gap.", "The gap in r²SCAN+rVV10 is typically 20 to 30% too narrow, by our tests.", "The ground state's values with spin–orbit coupling are our DFT code's without it, plus the changes that VASP finds in r²SCAN, since our DFT code can't add it with our PAW files that hold 4f electrons in the core."], "values": {"refractive_index_at_long_wavelengths": 2.77, "electronic_permittivity": 7.65, "refractive_index_at_589_nm": 3.07, "refractive_index_at_589_nm_by_polarisation": {"along b": 3.03, "at 18° from a": 3.05, "at 19° from c": 3.13}, "birefringence_at_long_wavelengths": 0.1, "birefringence_at_589_nm": 0.102, "abbe_number": null, "onset_of_direct_absorption_at_1_per_μm_eV": 2.4, "onset_above_band_gap_eV": 0.31, "onset_of_direct_absorption_at_10_per_μm_eV": 2.84, "direct_absorption_at_589_nm_per_μm": 0, "efficiency_of_an_ideal_solar_cell_0.5_μm_thick_by_direct_absorption_percent": 12.2}, "structure": {"cell": {"a": 6.797, "b": 7.61, "c": 10.147, "beta": 90.78}, "sites": [["Tl", "2a", 0.1865, 0, 0.4923], ["Sm", "2a", 0.2876, 0.7809, 0.9979], ["P", "2a", 0.1874, 0.2876, 0.8211], ["P", "2a", 0.3104, 0.5066, 0.6991], ["Se", "2a", 0.0889, 0.6926, 0.2617], ["Se", "2a", 0.0969, 0.7151, 0.7275], ["Se", "2a", 0.1347, 0.4085, 0.0168], ["Se", "2a", 0.3487, 0.411, 0.5035], ["Se", "2a", 0.4242, 0.0887, 0.8231], ["Se", "2a", 0.4275, 0.0887, 0.1805]], "relaxed_in": "r²SCAN+rVV10", "starting_structure": "a calculated one from the Materials Project"}, "ground_state": {"method": "r²SCAN+rVV10", "program": "our DFT code", "energy_above_hull_meV_per_atom": 0, "magnetic_order_without_4f_moments": "none"}, "notes_on_the_results": {"notes": ["Every transition is moved up by 0.46 eV, which makes the least direct gap 2.35 eV, as in HSE06. The band gap in HSE06 is 2.09 eV, and without phonons nothing is absorbed between the two.", "The transition across r²SCAN+rVV10's least direct gap, at the zone-boundary point k = (0, 0, 0.5), is weak: its Kane energy 2|p|²/m is 0.02 eV, as a mean over polarisations. The first transition at that point whose mean Kane energy is 1 eV or more lies 1.30 eV higher.", "Some polarisation reaches 1 per μm at 2.38 eV, and at 2.51 eV all of them do, a spread of 0.13 eV. The first polarisation lies along b and the last at 35° from a, 90° apart.", "Up to 9 eV, the mean ε₂, smoothed, has a peak of 11 at 4.5 eV.", "The mean index rises by 0.3992 from 656 to 486 nm, for an Abbe number of 5.2, which doesn't count, since the crystal absorbs at or near those wavelengths.", "Sunlight (AM1.5G) offers 12.7 mA/cm² above the band gap of 2.09 eV, of which a film 500 nm thick on a mirror, with no reflection at its front, absorbs 7.4 by direct transitions. With only the radiative loss of a perfect absorber with that gap, a film's efficiency would be 12.2%."], "on_the_method": {"known_error": "We have no test with 4f electrons held in the core, and in our tests on 54 other crystals with direct gaps over 1.2 eV, it missed the refractive index measured below the gap by 3% on average."}}, "run_times": {"this_property": ["Our DFT code, HSE06 single point with band energies (20 atoms, 24 k-points, bands at 5 k-points): 5.2 min on 32 vCPUs (AMD EPYC).", "Our DFT code, r²SCAN+rVV10 single point with independent-particle optics, 2 runs (20 atoms, 36 k-points): 23 s (1 k-point for the optics, 46 empty bands) and 6.5 min (105 empty bands) on 16 vCPUs (AMD EPYC).", "Together these used 4.6 vCPU-hours."]}}